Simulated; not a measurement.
{"formula": "SrIrZn2", "space_group": "Cmcm", "property": "Mössbauer parameters", "of": {"nucleus": "193Ir"}, "method": {"name": "r²SCAN", "program": "dft", "known_error": "These runs use's own PAW data, which differ from the ground state's."}, "notes": ["Spin–orbit coupling is left out, which can move the gradients at and beside Ir. In our tests it moved some heavy elements' by next to nothing, and Bi's in Bi₂Se₃ by over half."], "structure": {"cell": {"a": 4.181, "b": 11.062, "c": 7.39}, "sites": [["Sr", "4c", 0, 0.0544, 0.25], ["Ir", "4c", 0, 0.7751, 0.25], ["Zn", "8f", 0, 0.3214, 0.0638]], "relaxed_in": "r²SCAN", "starting_structure": "a calculated one from the Alexandria database"}, "values": {"sites": {"Ir": {"isomer_shift_mm_per_s": 0.9, "quadrupole_splitting_mm_per_s": 1.46, "Vzz_1e21_V_per_m2": 9.42, "asymmetry": 0.2, "Vzz_axis": "along b"}}}, "ground_state": {"method": "r²SCAN", "program": "dft", "energy_above_hull_meV_per_atom": 25, "magnetic_order": "none"}, "notes_on_the_results": {"notes": ["The parameters are for atoms at rest. Velocities are for the γ ray of 73 keV. The splitting has the sign of eQVzz, for the ground level's tabulated quadrupole moment Q of +751 mb (Stone, IAEA, INDC(NDS)-0833, 2021).", "By Löwdin's projections in the DFT code, Ir's d orbitals hold 8.59 electrons, and dxy + dx²−y² − (dxz + dyz)/2 − dz² is −0.04, with z along the axis of Vzz. These counts move charge from anions to cations, so they compare only between sites with like neighbours, and to about 0.03 electron. A positive imbalance makes Vzz more positive, but uneven p orbitals, which aren't counted, often outweigh it.", "The isomer shift is against Ir metal, from the density at the nucleus by a straight line that is fitted to the measured shifts of 7 sites. So few sites make the known error itself unsure, and five of them are complex ions, which we calculated in salts of our own choice."]}, "run_times": {"this_property": ["r²SCAN single point with electric field gradients (8 atoms, 2,400 k-points): 79 s on 4 vCPUs (Intel Xeon).", "r²SCAN single point with electric field gradients on a coarser k-mesh as a check (8 atoms, 1,080 k-points): 32 s on 4 vCPUs (Intel Xeon).", "r²SCAN single point (8 atoms, 540 k-points): 27 s on 4 vCPUs (AMD EPYC).", "Together these used 9.2 vCPU-minutes."]}}